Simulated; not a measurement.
{"formula": "K3VS4", "space_group": "Pnma", "property": "orbital make-up of the electronic states", "method": {"name": "r²SCAN+rVV10, with Löwdin's projections of the states", "program": "our DFT code", "known_error": "In our tests on 61 crystals, our DFT code and VASP agreed within 0.05 eV on a centre and 1 point on a share nine times in ten, but another choice of orbitals often changes a share by 10 to 60% of itself, and typically moves a centre by 0.1 eV, or by 0.3 for an early metal's d and 0.7 for a metal's p."}, "notes": ["Our DFT code projects the states on free atoms' orbitals, made orthogonal by Löwdin's method, and our own script averages over energy, so counts and shares are approximate.", "A shell's centre is the mean energy of the middle 80% of its filled states, over all its element's atoms, and its marks are the means around their 10% and 90% points. Its count includes its share of the bonds, so a formally empty shell has one too.", "Energies are from the valence-band top, and states are counted down to −17 eV. A shell may have gaps between its marks, so its centre is a mean and needn't be a level. Weight in a distant band can pull a mark far out, and the centre too.", "The shares of the highest filled and the lowest empty state are means over any states that are degenerate with them. Those within 0.3 eV can differ, since a flatter band nearby can outweigh that state.", "The rest of the states lies in shells that aren't named, such as most elements' outer s, or in no orbital, as between the atoms. Most metals' empty p shells aren't projected on, so their neighbours' counts and shares take in part of that weight.", "The remaining notes are on the crystal's structure and ground state.", "The gap in r²SCAN+rVV10 is typically 20 to 30% too narrow, by our tests."], "structure": {"cell": {"a": 9.075, "b": 10.456, "c": 9.077}, "sites": [["K", "4c", 0.1398, 0.25, 0.0886], ["K", "8d", 0.0507, 0.5437, 0.2924], ["V", "4c", 0.2163, 0.25, 0.5165], ["S", "4c", -0.0024, 0.25, 0.4232], ["S", "4c", 0.199, 0.25, 0.752], ["S", "8d", 0.1692, 0.5805, 0.9494]], "relaxed_in": "r²SCAN+rVV10", "starting_structure": "a measured one from the Crystallography Open Database"}, "values": {"filled_shells": {"K 3p": {"electrons_per_atom": 6.0, "centre_eV": -12.9, "lower_mark_eV": -13.2, "upper_mark_eV": -12.5}, "V 3d": {"electrons_per_atom": 3.7, "centre_eV": -2.2, "lower_mark_eV": null, "upper_mark_eV": -1.7}, "S 3p": {"electrons_per_atom": 4.8, "centre_eV": -1.62, "lower_mark_eV": -2.6, "upper_mark_eV": -0.3}}, "shares_within_0.3_eV_of_the_valence_band_top_percent": {"S 3p": 97, "V 3d": 1, "the rest": 2}, "shares_within_0.3_eV_of_the_conduction_band_bottom_percent": {"V 3d": 68, "S 3p": 24, "the rest": 8}, "shares_of_the_highest_filled_state_percent": {"S 3p": 98, "V 3d": 1, "the rest": 1}, "shares_of_the_lowest_empty_state_percent": {"V 3d": 71, "S 3p": 18, "the rest": 11}}, "ground_state": {"method": "r²SCAN+rVV10", "program": "our DFT code", "energy_above_hull_meV_per_atom": 0, "magnetic_order": "none"}, "notes_on_the_results": {"notes": ["Part of V 3d lies far down, among the s bands, which pull its lower mark down to −5.1 eV, so that isn't given as a value.", "The highest energy at which K 3p holds most of the states is −12.65 eV, and the next band begins 0.65 eV above that."]}, "run_times": {"this_property": ["Our DFT code, r²SCAN+rVV10 single point with density of states (32 atoms, 3×3×3 k-mesh, 6×6×6 k-mesh for the density of states): 85 s on 16 vCPUs (AMD EPYC)."]}}